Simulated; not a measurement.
{"formula": "YAuZn3", "space_group": "P2_1/m", "property": "electric field gradients and quadrupole couplings", "method": {"name": "r²SCAN", "program": "dft", "known_error": "These runs use's own PAW data, which differ from the ground state's."}, "notes": ["The gradients are for atoms at rest. Vzz is the tensor's principal value of largest size. A coupling is the size of eQVzz/h, for the isotope's tabulated quadrupole moment Q (Stone, IAEA, INDC(NDS)-0833, 2021). A site's number counts its element's sites in the structure's order.", "Spin–orbit coupling is left out, which can move the gradients at and beside Au. In our tests it moved some heavy elements' by next to nothing, and Bi's in Bi₂Se₃ by over half."], "caution": "Some of these results are doubtful; see the notes after them.", "structure": {"cell": {"a": 5.628, "b": 5.309, "c": 5.992, "beta": 91.44}, "sites": [["Y", "2e", 0.1576, 0.25, 0.1635], ["Au", "2e", 0.6493, 0.25, 0.9539], ["Zn", "2e", 0.9431, 0.25, 0.6151], ["Zn", "4f", 0.3436, 0.0044, 0.6607]], "relaxed_in": "r²SCAN", "starting_structure": "a calculated one from the Alexandria database"}, "values": {"sites": {"Y": {"Vzz_1e21_V_per_m2": 3.81, "asymmetry": 0.27}, "Au": {"Vzz_1e21_V_per_m2": 11.7, "asymmetry": 0.8, "Vzz_axis": "along b", "isotope": "197Au", "quadrupole_coupling_size_MHz": 154, "highest_NQR_line_MHz": 85.1}, "Zn1": {"Vzz_1e21_V_per_m2": -2.65, "asymmetry": 0.95, "isotope": "67Zn", "quadrupole_coupling_size_MHz": 7.81, "highest_NQR_line_MHz": 2.08}, "Zn2": {"Vzz_1e21_V_per_m2": -2.88, "asymmetry": 0.68, "isotope": "67Zn", "quadrupole_coupling_size_MHz": 8.51, "highest_NQR_line_MHz": 2.37}}}, "ground_state": {"method": "r²SCAN", "program": "dft", "energy_above_hull_meV_per_atom": 39, "magnetic_order": "none"}, "notes_on_the_results": {"notes": ["By Löwdin's projections in the DFT code, Au's d orbitals hold 9.65 electrons, and dxy + dx²−y² − (dxz + dyz)/2 − dz² is +0.03, with z along the axis of Vzz. These counts move charge from anions to cations, so they compare only between sites with like neighbours, and to about 0.03 electron. A positive imbalance makes Vzz more positive, but uneven p orbitals, which aren't counted, often outweigh it.", "The gradient at Au is less sure than the known error says. Those of linear gold(I) were 11 to 38% too small, and those of square-planar gold(III) up to 1.9 mm/s off, most of all where the measured one is near zero.", "At Y, Zn1 and Zn2, a coarser mesh of k-points may change the gradient by up to a quarter, or by 0.04 × 10²¹ V/m² where it is small.", "Where the asymmetry is near 1, Vzz's sign and axis say little."]}, "run_times": {"this_property": ["r²SCAN single point with electric field gradients (10 atoms, 2,200 k-points): 88 s on 16 vCPUs (Intel Xeon).", "r²SCAN single point with electric field gradients on a coarser k-mesh as a check (10 atoms, 1,080 k-points): 1.9 min on 4 vCPUs (Intel Xeon).", "r²SCAN single point (10 atoms, 504 k-points): 19 s on 16 vCPUs (AMD EPYC).", "Together these used 36 vCPU-minutes."]}}